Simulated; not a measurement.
{"formula": "YNiAl6", "space_group": "P4/mmm", "property": "relaxed structure and formation energy", "method": {"name": "r²SCAN", "program": "dft", "known_error": "On alloys and other crystals with few anions or none in our tests, it missed measured formation enthalpies by 0.05 eV per atom and volumes by 1.5% on average. Its competing phases and elements may have used any of our builds. Put on one zero, their energies agreed within 0.13 meV per atom in nine of ten, but about one magnetic run in fifty ended in another state."}, "notes": ["A learned potential took the relaxation's first steps, and DFT finished it. No distortion of lower symmetry was looked for, except any that an order of spins or orbitals brings, so the crystal may be unstable against one.", "The hull is built from a list of measured and predicted phases of these elements, in the same method. Most of those were relaxed by a learned potential and then loosely by DFT, which in a few left the potential's cell as it was.", "In our tests the cohesive energies of 22 transition metals missed by 0.4 eV per atom on average, and a compound carries its elements' errors in proportion.", "The states at the Fermi level are averaged over about 0.1 eV.", "A label such as Al1 counts that element's sites, in the structure's order.", "The formation energy is relative to hcp Y (ferromagnetic in r²SCAN, unlike the real metal; the moments lower that metal by about 40 meV per Y atom), ferromagnetic fcc Ni and fcc Al.", "Our list of phases has no other structure of this formula, so none was compared."], "values": {"formation_energy_eV_per_atom": -0.406, "energy_above_hull_meV_per_atom": 50, "cohesive_energy_eV_per_atom": 4.2, "band_gap_eV": 0.0, "states_at_fermi_level_per_eV_per_atom": 0.18, "unenhanced_sommerfeld_coefficient_mJ_per_K2_per_mol_of_atoms": 0.41, "density_g_per_cm3": 3.61, "volume_Å3_per_atom": 17.77, "magnetic_order": "none", "dimensions_of_bonding": 3, "is_polar": false, "nearest_neighbours_Å": {"Ni–Al": 2.45, "Al–Al": 2.48, "Y–Al": 3.15}, "neighbours": {"Y": "16 Al (8 at 3.15 and 8 at 3.54 Å)", "Ni": "8 Al at 2.45 Å [cube]", "Al1": "5 Al (1 at 2.48 and 4 at 2.63 Å) and 4 Y at 3.15 Å", "Al2": "2 Ni at 2.45 Å, 7 Al (2 at 2.63, 1 at 2.68 and 4 at 2.90 Å) and 2 Y at 3.54 Å"}, "lowest_mixture_of_other_formulas": [{"formula": "YNi3Al9", "space_group": "R32", "share_of_atoms": 0.542, "formation_energy_eV_per_atom": -0.553, "structure_is_by_analogy": true}, {"formula": "YAl3", "space_group": "P6_3/mmc", "share_of_atoms": 0.333, "formation_energy_eV_per_atom": -0.468, "structure_is_from": "the Materials Project"}, {"formula": "Al", "share_of_atoms": 0.125}], "energy_above_that_mixture_meV_per_atom": 50}, "structure": {"cell": {"a": 4.1, "c": 8.461}, "sites": [["Y", "1a", 0, 0, 0], ["Ni", "1b", 0, 0, 0.5], ["Al", "2h", 0.5, 0.5, 0.1463], ["Al", "4i", 0, 0.5, 0.3415]], "relaxed_in": "r²SCAN", "before_relaxation": {"source": "a calculated one from the Alexandria database", "space_group": "P4/mmm", "cell": {"a": 4.131, "c": 8.465}, "sites": [["Y", "1a", 0, 0, 0], ["Ni", "1b", 0, 0, 0.5], ["Al", "2h", 0.5, 0.5, 0.1465], ["Al", "4i", 0, 0.5, 0.3406]]}}, "notes_on_the_results": {"notes": ["No moments survive from a start with parallel spins."]}, "run_times": {"relaxation_and_ground_state": ["The learned potential PET-OMat, first guess at the structure, which DFT may not use (8 atoms): 9 s on 4 vCPUs (AMD EPYC).", "r²SCAN single point, 4 runs (8 atoms): from 6 s (216 k-points, light settings) to 12 s (576 k-points) on 4 vCPUs (AMD EPYC), summing to 38 s.", "r²SCAN relaxation (8 atoms, 294 k-points, 5 steps): 14 s on 4 vCPUs (AMD EPYC).", "r²SCAN single point with band energies (8 atoms, 294 k-points, bands at 160 k-points): 13 s on 4 vCPUs (AMD EPYC).", "Together these used 4.9 vCPU-minutes."]}}